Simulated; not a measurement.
{"formula": "Ba4N2ICl", "space_group": "R-3m", "property": "band gap", "method": {"name": "HSE06, without phonons or spin–orbit coupling, but for the values that name the coupling", "program": "dft", "known_error": "In our tests on 150 semiconductors to which it gave 1 to 4 eV, HSE06 missed the measured gap by 0.3 eV on average, and was up to about 1 eV too narrow in ionic ones."}, "notes": ["The change that spin–orbit coupling makes to the gap is from HSE06 made self-consistent with it.", "Coordinates of k are in the reciprocal axes of the conventional cell."], "values": {"band_gap_eV": 1.9, "gap_type": "direct", "valence_top_at": "zone-boundary point k = (0, 0.5, 1)", "conduction_bottom_at": "zone-boundary point k = (0, 0.5, 1)", "least_direct_gap_eV": 1.9, "band_gap_with_spin_orbit_eV": 1.89, "least_direct_gap_with_spin_orbit_eV": 1.89}, "structure": {"cell": {"a": 4.128, "c": 47.565}, "sites": [["Ba", "6c", 0, 0, 0.1184], ["Ba", "6c", 0, 0, 0.3905], ["N", "6c", 0, 0, 0.2455], ["I", "3a", 0, 0, 0], ["Cl", "3b", 0, 0, 0.5]], "relaxed_in": "r²SCAN+rVV10", "starting_structure": "a calculated one, made by putting other elements into a structure from the Materials Project or the Crystallography Open Database and relaxing it with the learned potential PET-OMat"}, "ground_state": {"method": "r²SCAN+rVV10", "program": "dft", "energy_above_hull_meV_per_atom": 2, "band_gap_eV": 1.21, "band_gap_with_spin_orbit_eV": 1.2, "magnetic_order": "none"}, "run_times": {"this_property": ["HSE06 single point with band energies (8 atoms, 100 k-points, bands at 1 k-point): 19 s on 16 vCPUs (AMD EPYC).", "HSE06 single point (8 atoms, 16 k-points): 6 s on 16 vCPUs (AMD EPYC).", "HSE06+SOC single point (8 atoms, 16 k-points): 22 s on 16 vCPUs (AMD EPYC).", "Together these used 13 vCPU-minutes."]}}